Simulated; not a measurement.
{"formula": "ThSc3Ru4", "space_group": "R-3m", "property": "optical response and colour of a metal", "method": {"name": "r²SCAN", "program": "dft", "known_error": "In our tests on 21 metals, its reflectance near 633 nm missed the measured one by 4 percentage points in the median, but by 19 to 28 in copper, TiN and AuAl₂, and in an earlier test by 38 in VN."}, "notes": ["The spectrum is that of independent particles, without local fields or spin–orbit coupling. The free electrons' damping isn't calculated, but taken as 0.1 eV. The transitions between bands are smeared by 0.1 eV, and their lifetimes, which would smooth peaks and dips, are left out.", "A reflectance is a flat surface's at normal incidence, and the colour is that of its mirror reflection in daylight. They and ε are means over polarisations. The film is free-standing and has that mean ε, and the sunlight is AM1.5G. The sphere is far smaller than the wavelength, and a value for a range is a mean over photon energy. The dip is the lowest clear local minimum from 390 to 750 nm, and its place is only rough.", "The lowest plasmon is taken as the first energy at which ε₁ rises through zero with an ε₂ under 2, or under 5 if that zero is sharp. The strongest peak of energy loss can lie far higher. Over 8 eV ε₁ often grazes zero, so the plasmon can be many eV wide, and another zero could have counted. Its energy hasn't been tested against measurement."], "structure": {"cell": {"a": 4.633, "c": 22.715}, "sites": [["Th", "3a", 0, 0, 0], ["Sc", "3b", 0, 0, 0.5], ["Sc", "6c", 0, 0, 0.243], ["Ru", "6c", 0, 0, 0.125], ["Ru", "6c", 0, 0, 0.3758]], "relaxed_in": "r²SCAN", "starting_structure": "a calculated one from the Alexandria database"}, "values": {"unscreened_plasma_energy_of_free_electrons_eV": 3.84, "least_unscreened_plasma_energy_over_polarisations_eV": 3.76, "polarisation_of_plasmon_and_onset": "none, as they are those of the mean ε", "lowest_plasmon_eV": 12.09, "interband_onset_eV": null, "reflectance_percent": {"450 nm": 46, "550 nm": 47, "633 nm": 51, "650 nm": 51}, "permittivity_at_633_nm": {"ε1": 1.8, "ε2": 18}, "dip_in_reflectance": {"wavelength_nm": 420, "reflectance_percent": 45}, "interband_ε2": {"0.5 eV": 32, "0.75 eV": 43, "1 eV": 54, "1.25 eV": 51, "1.5 eV": 28, "2 eV": 18, "3 eV": 16, "5 eV": 14}, "colour_CIELAB": {"L*": 75, "a*": 1, "b*": 2, "C*": 3}, "sunlight_absorbed_by_an_opaque_piece_percent": 43, "daylight_through_a_10_nm_film_percent": 26, "width_of_hyperbolic_range_eV": 0.0, "absorption_of_a_small_sphere_in_water_um2_per_um3": {"400 to 700 nm": 12, "700 to 1350 nm": 4.3}, "mean_interband_ε2_from_800_to_2500_nm": 43}, "ground_state": {"method": "r²SCAN", "program": "dft", "energy_above_hull_meV_per_atom": 0, "magnetic_order": "none"}, "notes_on_the_results": {"notes": ["The free electrons' plasma energy is 3.84 eV (3.9 across c and 3.8 along c). The mean ε₁ first rises through zero at 0.52 eV, but with an ε₂ of 41 that is too damped to count as a plasmon. The lowest zero that is sharp, or has little loss, is the plasmon at 12.09 eV.", "Up to 8 eV, the mean ε₂ of the transitions between bands has local peaks of 57 at 1.1 eV and 23 at 4.0 eV. It is already over 1 at 0.3 eV, the lowest energy that is looked at, so no onset is given. A clear window, in which it stays under 1 just above the plasmon, is looked for only where the plasmon lies under 5 eV.", "At 633 nm, depending on the polarisation, it reflects 50% across c and 52% along c, a contrast of 2 points.", "The absorption of a small sphere of it in water has no strong, clear peak between 0.5 and 5 eV, but rises to 39 μm² per μm³ by 5 eV. The sphere's plasmon needs ε₁ near −3.5 and a small ε₂.", "From 1.14 eV to 1.26 eV, ε₁ is negative for one polarisation and positive for another, and that is the widest of several such stretches. But to count as hyperbolic it has to be larger in size than ε₂ in both, and no such range is 0.05 eV wide. Within that stretch it comes nearest at 1.21 eV, where ε is −6.7 + 50i across c and 9.0 + 64i along c."]}, "run_times": {"this_property": ["r²SCAN single point with independent-particle optics (8 atoms, 500 k-points, 145 bands, k·p interpolation between the k-points): 1.9 min on 4 vCPUs (Intel Xeon)."]}}